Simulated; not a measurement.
{"formula": "Na4PrEr3S8", "space_group": "R-3m", "property": "effective masses", "method": {"name": "r²SCAN without spin–orbit coupling or phonons, as the bare bands' conductivity masses, averaged over each edge's carriers at 300 K", "program": "Our DFT code and BoltzTraP2 26.3.1", "known_error": "We have no test with 4f electrons in the core, and in our tests against HSE06 with spin–orbit coupling, r²SCAN's mean masses were 8% off for the electrons of 12 semiconductors and 13% off for the holes of nine, which were mostly too light."}, "notes": ["A carrier's mass is the harmonic mean over directions.", "The distance to the next band is the least at one k-point, among the states within 0.1 eV of the edge.", "Real 4f levels, which are left out, can lie within the gap, and then take the place of a band edge.", "Spin–orbit coupling splits a degenerate valence top, and can make the holes' density-of-states mass lighter.", "The calculated cell is nearly 4 copies of a smaller one. That folds the bands, so the next band can be the same one, brought from another wavevector.", "The remaining notes are on the crystal's structure and ground state.", "Pr and Er are calculated as trivalent, with their 4f electrons held in the core, so those moments and levels are left out. Their PAW files are pslibrary's, regenerated with an added f projector that was set by agreement with VASP.", "The gap in r²SCAN is usually too narrow, but the 4f levels that are left out, above all Pr's and Tb's, can really lie inside a wide gap, and make the real one narrower still."], "structure": {"cell": {"a": 7.981, "c": 19.873}, "sites": [["Na", "3a", 0, 0, 0], ["Na", "9e", 0.5, 0, 0], ["Pr", "3b", 0, 0, 0.5], ["Er", "9d", 0.5, 0, 0.5], ["S", "6c", 0, 0, 0.2416], ["S", "18h", 0.1608, 0.8392, 0.09]], "relaxed_in": "r²SCAN", "starting_structure": "a calculated one from the Alexandria database"}, "values": {"electron_mass_mₑ": 0.61, "electron_masses_by_direction_mₑ": {"in the ab plane": 0.54, "along c": 0.83}, "electron_density_of_states_mass_mₑ": 1.1, "effective_density_of_conduction_states_at_300_K_per_cm3": 3e+19, "distance_to_the_next_conduction_band_eV": 0.0, "hole_mass_mₑ": 1.1, "hole_masses_by_direction_mₑ": {"in the ab plane": 0.83, "along c": 2.6}, "hole_density_of_states_mass_mₑ": 2.1, "effective_density_of_valence_states_at_300_K_per_cm3": 7.7e+19, "distance_to_the_next_valence_band_eV": 0.0}, "ground_state": {"method": "r²SCAN", "program": "our DFT code", "energy_above_hull_meV_per_atom": 10, "magnetic_order_without_4f_moments": "none"}, "notes_on_the_results": {"notes": ["Two bands meet at the conduction bottom, to within 5 meV.", "Two bands meet at the valence top, to within 5 meV."]}, "run_times": {"this_property": ["Our DFT code, r²SCAN single point with band energies (16 atoms, 3×3×3 k-mesh, bands at 28 k-points): 20 s on 4 vCPUs (Intel Xeon).", "Our DFT code, r²SCAN single point with band energies, 5 runs (16 atoms, 3×3×3 k-mesh): from 7 s (bands at 163 k-points) to 63 s (bands at 320 k-points) on 16 vCPUs, summing to 1.9 min.", "BoltzTraP2, band interpolation and Boltzmann transport (16 atoms, 6 bands, 511 irreducible k-points): 12 s on 4 vCPUs (AMD EPYC).", "Together these used 32 vCPU-minutes."]}}